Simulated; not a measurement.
{"formula": "VSiO3", "space_group": "C2/c", "property": "Bader charges", "method": {"name": "r²SCAN+U (U = 1 eV on V), with Bader's analysis of the density", "program": "our DFT code", "known_error": "In our tests on over 100 crystals, our DFT code's and VASP's mean charges of an element differed by 0.01 e in the median, and by about 0.3 e at most, in perchlorates, where our DFT code's match a calculation with all the electrons."}, "notes": ["Sites are numbered by element in the order of the structure's list, and are given only where an element's atoms differ by 0.05 e or more.", "A Bader charge is not an oxidation state: in a salt it's usually smaller, and in an alloy it also counts how the atoms share the space.", "Our own script averages the atoms' charges, and gives any maximum of the density on a bond between two like atoms of a non-metal or metalloid to those atoms.", "The remaining notes are on the crystal's structure and ground state.", "In our tests on oxides, the gap in r²SCAN with a U missed measured ones by 0.5 eV on average, and was about as often too wide as too narrow.", "r²SCAN+U can choose the wrong magnetic order, or give one to a crystal that really has none."], "structure": {"cell": {"a": 9.578, "b": 8.985, "c": 4.973, "beta": 100.28}, "sites": [["V", "4e", 0, 0.0936, 0.25], ["V", "4e", 0, 0.7263, 0.25], ["Si", "8f", 0.2007, 0.4103, 0.2916], ["O", "8f", 0.1248, 0.2679, 0.1453], ["O", "8f", 0.1272, 0.0928, 0.6483], ["O", "8f", 0.1475, 0.4434, 0.5891]], "relaxed_in": "r²SCAN+U (U = 1 eV on V)", "starting_structure": "a calculated one from the Materials Project"}, "values": {"mean_charges_e": {"V": 1.55, "Si": 3.31, "O": -1.62}, "charges_of_unlike_sites_e": {"O1": -1.59, "O2": -1.59, "O3": -1.69}, "mean_basin_volumes_Å3": {"V": 9.9, "Si": 2.8, "O": 13.3}}, "ground_state": {"method": "r²SCAN+U", "program": "our DFT code", "energy_above_hull_meV_per_atom": 19, "magnetic_order": "antiferromagnetic"}, "run_times": {"this_property": ["Our DFT code, r²SCAN+U single point with Bader charges (20 atoms, 196 k-points, spin-polarised): 48 s on 16 vCPUs (AMD EPYC)."]}}